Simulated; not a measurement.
{"step": "SiCl4* → SiCl3* + Cl*", "covered_by": "I*, 7 in the cell, or 5.6 a nm²", "face": "tetragonal MoSi₂(112)", "about": "Part of a network of reactions for the thermal atomic layer deposition of MoSi2 on itself. The slab was cut from the crystal at rev-vdW-DF2's lattice (a = 3.215, c = 7.867 Å), and is 8.3 Å thick, with its lowest 57% of atoms held and Si outermost. In rev-vdW-DF2 it had the lowest surface energy of 19 endings of 9 low-index faces that aren't polar, each in its smallest cell, at chemical potentials midway between those of the film's equilibria with its two neighbouring solids. In rev-vdW-DF2's tests of this slab with Cl, CO and an adatom, a finer k-mesh than the energies' moved an energy of adsorption by up to 0.02 eV (1.8%), a wider cell (where the site was the same) by 0.03 eV (2.3%), and more held layers by 0.09 eV (7.4%), where the percentages are of those energies' mean size. Its outer atoms shift off their symmetric places, in patterns that lie within 0.02 eV a cell of one another. The film is taken to be this form of the crystal, though it may grow in another, or be amorphous.", "method": "Plane-wave PAW DFT in our DFT code. rev-vdW-DF2 made the structures and vibrations, from starts that learned potentials proposed, and r²SCAN+rVV10, optB88-vdW and RPBE are single points on those structures. optB88-vdW is close kin to rev-vdW-DF2, so their agreement shows little. RPBE has no dispersion, so it binds large fragments too weakly, to the slab and to each other. A star marks what is adsorbed. Energies are electronic, with no zero-point energy unless they say so. PET-MAD ran with D3 dispersion. The slab is Mo24Si60, with its lowest 48 atoms held, in a cell of 1.24 nm² by 30 Å, with a dipole correction. Its k-mesh is 2×2 shifted for structures and 3×3 for energies, which are extrapolated from a Gaussian smearing of 0.2 eV. Each energy had a search for lower electronic states. rev-vdW-DF2's also tested for a magnet, and the other methods have spin only where it found one. In a bond or a structure the slab's atoms are marked (s) and the layer's (l), and z is from the slab's highest atom under the layer alone. Atoms count as bonded within 1.22 times the sum of their covalent radii plus 0.1 Å, and hollows of different stacking aren't told apart. Wavenumbers are with the slab held still, so by the reduced mass the stretch of a bond to one of its atoms is too low, by up to about half where that atom is much the lighter. The layer is held still too, so the stretch of a heavy atom's bond to one of its light atoms can be several times too low. The layer's copies are spectators, and whatever the equation names is added to them. Every structure has that same count, which stay whole on the slab but are arranged anew, and its energy is taken against the layer alone, as its own search arranged it, which needn't be the lowest way. What is added can squeeze the spectators into the rest of a small cell, which can cost more than on a wide face at this coverage. Only a metal atom that is added, bare or in a complex, may bond to spectators, and not if one of its ligands is their like. Any other bond to one counts as another species, and so as another step. Whether such a layer would form, or last at a process's temperature, isn't tested here. Each reactant and product is at its lowest found, in a cell of its own with the whole layer. But SiCl4* was sought by landing the free molecule, so a lower form may lie behind a barrier. A path may pass through such a form, and the values still count from the given one.", "the_layer_alone_in_rev-vdW-DF2": {"copies_by_their_bonds": {"I to 1 Si": 6, "I to 1 Mo and 2 Si": 1}, "it_rebuilds_the_face": "It moves atoms of the slab by up to about 1.0 Å."}, "search": "The learned potential PET-MAD began 36 scans and 80 guesses with the bonds half made, tried tops in 128 further arrangements of the spectators, and refined the lowest. DFT tried 2 of its lowest paths, and a lower one may exist. Moves between sites, of the spectators too, are taken to be faster than the step.", "known_errors": ["Against 15 barriers of small molecules on Ru, Rh, Ir and NiAl, derived from measurements (three are those of functionals that match molecular beams, one of them RPBE), the mean absolute error was 0.41 eV (46% of the mean size) in rev-vdW-DF2, 0.50 (55%) in r²SCAN+rVV10, 0.35 (39%) in optB88-vdW and 0.16 (18%) in RPBE. On average rev-vdW-DF2 put the 7 from the gas 0.56 eV (77%) too low, the 5 splittings on the surface 0.29 eV (31%) too low and the 3 recombinations 0.28 eV (22%) too high. In rev-vdW-DF2, 29 differences between them of over 0.2 eV (0.87 on average) were 58% off, and 86% had the right sign. So rev-vdW-DF2 missed our pass mark (0.2 eV and 25%, with differences under 50% off and 85% right in sign). RPBE met it. Trends between faces are barely tested. No measured case had a halogen, a precursor or a large ligand, or was on Mo or a silicide.", "That check is of clean faces. Among spectators only two values were checked, water's binding among O on Ru and CO's barrier to burning among O on Rh (with 0.44 of a layer, against the measured 0.5), and the mean absolute error was 0.18 eV (20% of the mean size) in rev-vdW-DF2, 0.33 (37%) in r²SCAN+rVV10, 0.18 (21%) in optB88-vdW and 0.27 (30%) in RPBE. These are too few for a pass.", "A lower arrangement may exist. A fragment that is no step's reactant has seldom had such a start.", "Of 161 random states and tops on covered faces, a search twice as long from another seed found one lower by over 0.1 eV for 29 (18%), by 1.12 eV at most, and only a higher one for 25. It found one for 1 of the 2 that had none.", "In 14 random cases with no spin in the narrower cells, VASP's r²SCAN+rVV10 gave the saddles' heights over their two ends within 0.008 eV of this program's on average (1.0% of their mean size), and 0.04 eV at worst."], "outcome": "The top is a saddle that was converged on DFT's forces, with a negative curvature along its mode. DFT relaxations from its two sides gave the structures before and after it. Those could stop at 0.05 eV/Å, so either may be a shelf and no true minimum.", "top_above_the_reactants_eV": {"covered": {"rev-vdW-DF2": 2.13, "r²SCAN+rVV10": 2.44, "optB88-vdW": 2.15, "RPBE": 3.73, "range": "1.60 eV, 61% of their mean size (0.31 eV without RPBE)"}, "clean": {"r²SCAN+rVV10": 0.95, "optB88-vdW": 0.87, "RPBE": 1.13}}, "top_above_the_free_molecule_eV": {"covered": {"rev-vdW-DF2": 1.83, "r²SCAN+rVV10": 2.1, "optB88-vdW": 1.73, "RPBE": 3.91, "range": "2.18 eV, 91% of their mean size (0.37 eV without RPBE)", "signs": "agree"}, "clean": {"r²SCAN+rVV10": 0.53, "optB88-vdW": 0.36, "RPBE": 1.36}}, "rise_of_the_top_from_the_clean_face_eV": {"r²SCAN+rVV10": 1.57, "optB88-vdW": 1.37, "RPBE": 2.55, "signs": "agree"}, "rates": {"about": "By transition-state theory, at kT/h over the highest in free energy of the top and the two sides, with no tunnelling, diffusion or count of equivalent paths. Where two fragments meet, a constant is per site, and is to be multiplied by both coverages. The adsorbate's atoms vibrate harmonically on a rigid slab, with imaginary modes and those under 50 cm⁻¹ raised to that, which understates the entropy of what is loosely bound. They leave out the layer's own vibrations and the entropy of its arrangements. The products apart have no energy here, so no rise to them is counted.", "°C": [200, 300, 400], "forward": {"rev-vdW-DF2_zero_point_change_to_the_top_eV": -0.03, "rev-vdW-DF2_prefactor_over_the_top_at_300_°C_per_s": "6.5e+11", "log10_rate_constant_per_s": {"rev-vdW-DF2": [-10.6, -6.6, -3.9], "r²SCAN+rVV10": [-13.9, -9.4, -6.2], "optB88-vdW": [-10.8, -6.8, -4.1], "RPBE": [-27.6, -20.7, -15.8], "range": [17.0, 14.1, 11.9], "range_without_RPBE": [3.3, 2.8, 2.3]}}, "from_the_gas": {"about": "Of an ideal gas that is trapped at every collision, and then either leaves or takes this step, on 15 sites a nm². It assumes a free way to where the path begins, which may be a ready hole in the layer, so the real chance may be orders of magnitude lower.", "collisions_per_site_and_s_at_10_Pa": [6200.0, 5600.0, 5200.0], "log10_chance_per_collision_if_the_way_in_is_free": {"rev-vdW-DF2": [-23.7, -20.1, -17.6], "r²SCAN+rVV10": [-26.6, -22.5, -19.6], "optB88-vdW": [-22.7, -19.3, -16.8], "RPBE": [-45.8, -38.4, -33.1], "range": [23.1, 19.1, 16.3], "range_without_RPBE": [3.9, 3.2, 2.8]}}}, "in_rev-vdW-DF2": {"apart": {"SiCl4*": "it lies clear of the slab", "Cl*": "Cl to 1 Si"}, "along_the_path": {"before": {"eV_against_the_top_on_the_structures_mesh": -1.49, "parting_Cl1–Si2_Å": 2.04, "bonded": "it lies clear of the slab"}, "top": {"eV_against_the_top_on_the_structures_mesh": 0.0, "parting_Cl1–Si2_Å": 2.35, "bonded": "Cl to 1 Si; Si to 1 Si"}, "after": {"eV_against_the_top_on_the_structures_mesh": -1.06, "parting_Cl1–Si2_Å": 3.55, "bonded": "Cl to 1 Mo and 1 Si; Si to 1 Si"}}, "at_the_top": {"bonds_to_the_slab_Å": {"Cl1–Si(s)": [2.64], "Si2–Si(s)": [2.52]}, "own_bonds_Å": {"Cl1–Si2": 2.35, "Si2–Cl3": 2.09, "Si2–Cl4": 2.1, "Si2–Cl5": 2.12}, "bader_charge_e": -0.55, "bader_charges_e": {"Cl1": -0.64, "Si2": 2.25, "Cl3": -0.73, "Cl4": -0.72, "Cl5": -0.72}, "work_function_eV": {"the_layer_alone": 5.22, "with_it": 5.58}, "wavenumbers_cm-1": "64i 37 59 71 85 113 120 142 176 195 209 254 413 469 496", "to_the_nearest_spectators_Å": ["Cl3–I(l) 3.43", "Cl1–I(l) 3.59", "Cl1–I(l) 3.66"], "structure_Å": "Cl1 0.00 0.00 1.62; Si2 -2.00 0.49 2.75; Cl3 -3.05 -1.28 3.14; Cl4 -0.91 0.68 4.54; Cl5 -3.24 2.18 3.02; Si(s) -2.20 0.43 0.24; I(l) -5.24 0.20 0.96; I(l) -0.23 -3.54 2.19; I(l) 0.24 3.60 2.24"}}, "notes": ["The two faces' tops are bound in unlike ways, so their difference includes a change of path.", "In RPBE the reactant lies above the free molecule at this structure, so barriers and rates from that state mean little there."], "doubts": ["Some of these results are doubtful; see the notes after them."], "notes_on_the_results": {"doubts": ["SiCl4*, with the layer, moves an atom of the slab by about 0.98 Å, so it doesn't simply lie on the face as that was cut.", "Cl*, with the layer, moves an atom of the slab by about 0.87 Å, so it doesn't simply lie on the face as that was cut.", "The top, with the layer, moves an atom of the slab by about 1.17 Å, so it doesn't simply lie on the face as that was cut."]}, "run_times": ["a search for a fragment's layers with the learned potential PET-MAD (102 atoms): 2,400 s on 16 vCPUs (AMD EPYC).", "anneals by molecular dynamics, and relaxations with a learned potential, and not DFT (91 atoms): 99 s on one shared H100.", "relaxations with a learned potential, and not DFT (91 atoms): 2 s on one shared H100.", "rev-vdW-DF2 relaxation of a slab in our DFT code, 5 runs (91 atoms): 82 to 160 s each on 16 vCPUs (AMD EPYC, Intel Xeon).", "rev-vdW-DF2 single point on a slab in our DFT code, with a search for lower electronic states, 4 runs (91 to 96 atoms): 71 to 595 s each on 16 vCPUs (AMD EPYC, Intel Xeon).", "a search for a fragment's poses with the learned potential PET-MAD (89 atoms): 481 s on 16 vCPUs (AMD EPYC).", "a search for a step's saddles with the learned potential PET-MAD, 2 runs (89 to 96 atoms): 1,391 to 5,663 s each on 16 vCPUs (AMD EPYC, Intel Xeon).", "a search for a fragment's poses among spectators with the learned potential PET-MAD (96 atoms): 880 s on 16 vCPUs (Intel Xeon).", "rev-vdW-DF2 search for a saddle and its ends in our DFT code, with the learned potential PET-MAD choosing the steps, 3 runs (96 atoms): 680 to 915 s each on 16 vCPUs (AMD EPYC, Intel Xeon).", "r²SCAN+rVV10 single point on a slab in our DFT code, with a search for lower electronic states, 2 runs (91 to 96 atoms): 142 to 212 s each on 16 vCPUs (AMD EPYC, Intel Xeon).", "optB88-vdW single point on a slab in our DFT code, with a search for lower electronic states, 2 runs (91 to 96 atoms): 45 to 146 s each on 16 vCPUs (AMD EPYC, Intel Xeon).", "RPBE single point on a slab in our DFT code, with a search for lower electronic states, 2 runs (91 to 96 atoms): 57 to 129 s each on 16 vCPUs (Intel Xeon).", "rev-vdW-DF2 force constants of an adsorbate by finite differences in our DFT code (96 atoms): 691 s on 16 vCPUs (Intel Xeon)."]}